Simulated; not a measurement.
{"series": "HfO2 with 16 Zr on cation sites, in a cell of 32 formula units, stress-free", "what_changes": "the dopants' arrangement", "about": "These values are gathered from the members' own records, and the series may have further members that aren't given here. A pair of members is compared in the methods that have both. The methods disagree on it if two put it in opposite orders, each by more than any stated margin, and it's otherwise too close to tell if one is within that margin. Signs are counted likewise. A percentage is null where the mean size is within the margin. Agreement between methods doesn't show that they're right.", "quantities": [{"quantity": "the monoclinic (P2₁/c) phase's energy over the polar phase's, in meV per formula unit", "methods_and_checks": ["DFT, from structures that the learned potential PET-MAD proposed. Each semilocal functional has its own relaxations, and any other method is a single point on those of r²SCAN+rVV10. The nearest checks against measurements follow, for r²SCAN+rVV10. The tetragonal phase's energy over the monoclinic's at 0 K, against the heats of that change in hot HfO2 and ZrO2: 28% too high on 2 values (mark 30%); the change is 98% off. This missed our marks. Whether the dopants with which one lab found a high remanent polarisation (Y, La, Sr, Ba, Nd, Sm and Er) favour polar over monoclinic HfO2, at 6.25%, more than those with a low one (Al, Ga, In, Mg, Co and Ni): 42 of 42 pairs go the right way. This met our marks. The order within either group wasn't tested. Which way HfO2's phases move with more Y, Sr, Ba, Mg or Ce, against experiment: 5 of 6 go the right way. This met our marks. The wrong one is Mg's."], "members": [{"member": "in quasi-random arrangement 1", "r²SCAN+rVV10": -38.9, "r²SCAN": -55.8, "PBEsol": -56.5, "LDA": -44.2, "HSE06": -65.6}, {"member": "filling adjacent cation planes in turn, normal to the polar phase's a axis", "r²SCAN+rVV10": -39.0, "r²SCAN": -55.8, "PBEsol": -56.6, "LDA": -44.3, "HSE06": -65.7}, {"member": "filling adjacent cation planes in turn, normal to the polar phase's b axis", "r²SCAN+rVV10": -38.4, "r²SCAN": -55.3, "PBEsol": -56.2, "LDA": -43.8, "HSE06": -65.6}, {"member": "filling adjacent cation planes in turn, normal to the polar phase's c axis", "r²SCAN+rVV10": -39.1, "r²SCAN": -55.9, "PBEsol": -56.6, "LDA": -44.4, "HSE06": -65.5}], "agreement": {"margin": 2.0, "all methods": {"on_each_member's_sign": {"agree": 4, "disagree": 0}, "on_each_pair's_order": {"agree": 0, "disagree": 0, "too_close_to_tell": 6}}, "r²SCAN against r²SCAN+rVV10": {"on_each_member's_sign": {"agree": 4, "disagree": 0}, "on_each_pair's_order": {"agree": 0, "disagree": 0, "too_close_to_tell": 6}, "mean_difference": -16.8, "mean_absolute_difference_as_percent_of_the_mean_size": 43.4, "mean_absolute_difference_in_changes_between_members_as_percent_of_their_mean_size": null}, "PBEsol against r²SCAN+rVV10": {"on_each_member's_sign": {"agree": 4, "disagree": 0}, "on_each_pair's_order": {"agree": 0, "disagree": 0, "too_close_to_tell": 6}, "mean_difference": -17.6, "mean_absolute_difference_as_percent_of_the_mean_size": 45.4, "mean_absolute_difference_in_changes_between_members_as_percent_of_their_mean_size": null}, "LDA against r²SCAN+rVV10": {"on_each_member's_sign": {"agree": 4, "disagree": 0}, "on_each_pair's_order": {"agree": 0, "disagree": 0, "too_close_to_tell": 6}, "mean_difference": -5.32, "mean_absolute_difference_as_percent_of_the_mean_size": 13.7, "mean_absolute_difference_in_changes_between_members_as_percent_of_their_mean_size": null}, "HSE06 against r²SCAN+rVV10": {"on_each_member's_sign": {"agree": 4, "disagree": 0}, "on_each_pair's_order": {"agree": 0, "disagree": 0, "too_close_to_tell": 6}, "mean_difference": -26.8, "mean_absolute_difference_as_percent_of_the_mean_size": 68.9, "mean_absolute_difference_in_changes_between_members_as_percent_of_their_mean_size": null}}}, {"quantity": "the tetragonal (P4₂/nmc) phase's energy over the polar phase's, in meV per formula unit", "methods_and_checks": ["DFT, from structures that the learned potential PET-MAD proposed. Each semilocal functional has its own relaxations, and any other method is a single point on those of r²SCAN+rVV10. The nearest checks against measurements follow, for r²SCAN+rVV10. The tetragonal phase's energy over the monoclinic's at 0 K, against the heats of that change in hot HfO2 and ZrO2: 28% too high on 2 values (mark 30%); the change is 98% off. This missed our marks. Whether the dopants with which one lab found a high remanent polarisation (Y, La, Sr, Ba, Nd, Sm and Er) favour polar over monoclinic HfO2, at 6.25%, more than those with a low one (Al, Ga, In, Mg, Co and Ni): 42 of 42 pairs go the right way. This met our marks. The order within either group wasn't tested. Which way HfO2's phases move with more Y, Sr, Ba, Mg or Ce, against experiment: 5 of 6 go the right way. This met our marks. The wrong one is Mg's."], "members": [{"member": "in quasi-random arrangement 1", "r²SCAN+rVV10": 53.8, "r²SCAN": 56.3, "PBEsol": 50.4, "LDA": 39.1, "HSE06": 54.1}, {"member": "filling adjacent cation planes in turn, normal to the polar phase's a axis", "r²SCAN+rVV10": 54.2, "r²SCAN": 56.7, "PBEsol": 50.6, "LDA": 39.4, "HSE06": 54.0}, {"member": "filling adjacent cation planes in turn, normal to the polar phase's b axis", "r²SCAN+rVV10": 54.4, "r²SCAN": 56.9, "PBEsol": 50.9, "LDA": 39.6, "HSE06": 54.3}, {"member": "filling adjacent cation planes in turn, normal to the polar phase's c axis", "r²SCAN+rVV10": 53.9, "r²SCAN": 56.5, "PBEsol": 50.6, "LDA": 39.2, "HSE06": 54.5}], "agreement": {"margin": 2.0, "all methods": {"on_each_member's_sign": {"agree": 4, "disagree": 0}, "on_each_pair's_order": {"agree": 0, "disagree": 0, "too_close_to_tell": 6}}, "r²SCAN against r²SCAN+rVV10": {"on_each_member's_sign": {"agree": 4, "disagree": 0}, "on_each_pair's_order": {"agree": 0, "disagree": 0, "too_close_to_tell": 6}, "mean_difference": 2.53, "mean_absolute_difference_as_percent_of_the_mean_size": 4.7, "mean_absolute_difference_in_changes_between_members_as_percent_of_their_mean_size": null}, "PBEsol against r²SCAN+rVV10": {"on_each_member's_sign": {"agree": 4, "disagree": 0}, "on_each_pair's_order": {"agree": 0, "disagree": 0, "too_close_to_tell": 6}, "mean_difference": -3.45, "mean_absolute_difference_as_percent_of_the_mean_size": 6.4, "mean_absolute_difference_in_changes_between_members_as_percent_of_their_mean_size": null}, "LDA against r²SCAN+rVV10": {"on_each_member's_sign": {"agree": 4, "disagree": 0}, "on_each_pair's_order": {"agree": 0, "disagree": 0, "too_close_to_tell": 6}, "mean_difference": -14.7, "mean_absolute_difference_as_percent_of_the_mean_size": 27.3, "mean_absolute_difference_in_changes_between_members_as_percent_of_their_mean_size": null}, "HSE06 against r²SCAN+rVV10": {"on_each_member's_sign": {"agree": 4, "disagree": 0}, "on_each_pair's_order": {"agree": 0, "disagree": 0, "too_close_to_tell": 6}, "mean_difference": 0.15, "mean_absolute_difference_as_percent_of_the_mean_size": 0.6, "mean_absolute_difference_in_changes_between_members_as_percent_of_their_mean_size": null}}}, {"quantity": "the polar phase's gap, in eV", "methods_and_checks": ["DFT, from structures that the learned potential PET-MAD proposed. Each semilocal functional has its own relaxations, and any other method is a single point on those of r²SCAN+rVV10. The gap counts a defect's level. The nearest checks against measurements follow. The HSE06 gap, against a film of Hf0.5Zr0.5O2: 6% too high on 1 value (mark 10%). This met our marks."], "members": [{"member": "in quasi-random arrangement 1", "r²SCAN+rVV10": 4.58, "r²SCAN": 4.57, "PBEsol": 4.03, "LDA": 4.06, "HSE06": 5.72}, {"member": "filling adjacent cation planes in turn, normal to the polar phase's a axis", "r²SCAN+rVV10": 4.56, "r²SCAN": 4.55, "PBEsol": 4.02, "LDA": 4.05, "HSE06": 5.7}, {"member": "filling adjacent cation planes in turn, normal to the polar phase's b axis", "r²SCAN+rVV10": 4.66, "r²SCAN": 4.66, "PBEsol": 4.1, "LDA": 4.11, "HSE06": 5.8}, {"member": "filling adjacent cation planes in turn, normal to the polar phase's c axis", "r²SCAN+rVV10": 4.5, "r²SCAN": 4.5, "PBEsol": 3.96, "LDA": 3.98, "HSE06": 5.63}], "agreement": {"margin": 0.03, "all methods": {"on_each_member's_sign": {"agree": 4, "disagree": 0}, "on_each_pair's_order": {"agree": 5, "disagree": 0, "too_close_to_tell": 1}}, "r²SCAN against r²SCAN+rVV10": {"on_each_member's_sign": {"agree": 4, "disagree": 0}, "on_each_pair's_order": {"agree": 5, "disagree": 0, "too_close_to_tell": 1}, "mean_difference": -0.005, "mean_absolute_difference_as_percent_of_the_mean_size": 0.1, "mean_absolute_difference_in_changes_between_members_as_percent_of_their_mean_size": 8.0}, "PBEsol against r²SCAN+rVV10": {"on_each_member's_sign": {"agree": 4, "disagree": 0}, "on_each_pair's_order": {"agree": 5, "disagree": 0, "too_close_to_tell": 1}, "mean_difference": -0.548, "mean_absolute_difference_as_percent_of_the_mean_size": 12.0, "mean_absolute_difference_in_changes_between_members_as_percent_of_their_mean_size": 14.0}, "LDA against r²SCAN+rVV10": {"on_each_member's_sign": {"agree": 4, "disagree": 0}, "on_each_pair's_order": {"agree": 5, "disagree": 0, "too_close_to_tell": 1}, "mean_difference": -0.525, "mean_absolute_difference_as_percent_of_the_mean_size": 11.5, "mean_absolute_difference_in_changes_between_members_as_percent_of_their_mean_size": 24.0}, "HSE06 against r²SCAN+rVV10": {"on_each_member's_sign": {"agree": 4, "disagree": 0}, "on_each_pair's_order": {"agree": 5, "disagree": 0, "too_close_to_tell": 1}, "mean_difference": 1.14, "mean_absolute_difference_as_percent_of_the_mean_size": 24.9, "mean_absolute_difference_in_changes_between_members_as_percent_of_their_mean_size": 6.0}}}, {"quantity": "the barrier to uniform reversal by the tetragonal structure, in meV per formula unit", "methods_and_checks": ["DFT, from structures that the learned potential PET-MAD proposed. Each semilocal functional has its own relaxations, and any other method is a single point on those of r²SCAN+rVV10. A barrier is its top over the starting state, so it leaves out the larger climb from any lower structure on the way. Barriers have no measured values. The nearest checks against measurements follow, for r²SCAN+rVV10. The steepest slope of a uniform reversal's energy against its polarisation, on the route where it's least, against the coercive fields along c of (111) HfO2 films with Ce, Y or Zr: 7.7 times as large on 5 values (mark 50%). This missed our marks. Films switch by nuclei and moving walls."], "members": [{"member": "in quasi-random arrangement 1", "r²SCAN+rVV10": 62.2, "r²SCAN": 61.1, "PBEsol": 59.2, "LDA": 56.9, "HSE06": 59.4}, {"member": "filling adjacent cation planes in turn, normal to the polar phase's a axis", "r²SCAN+rVV10": 61.6, "r²SCAN": 60.4, "PBEsol": 58.4, "LDA": 56.2, "HSE06": 58.7}, {"member": "filling adjacent cation planes in turn, normal to the polar phase's b axis", "r²SCAN+rVV10": 62.7, "r²SCAN": 61.6, "PBEsol": 59.6, "LDA": 57.3, "HSE06": 59.5}, {"member": "filling adjacent cation planes in turn, normal to the polar phase's c axis", "r²SCAN+rVV10": 61.3, "r²SCAN": 60.7, "PBEsol": 58.4, "LDA": 54.8, "HSE06": 59.5}], "agreement": {"margin": 2.0, "all methods": {"on_each_member's_sign": {"agree": 4, "disagree": 0}, "on_each_pair's_order": {"agree": 0, "disagree": 0, "too_close_to_tell": 6}}, "r²SCAN against r²SCAN+rVV10": {"on_each_member's_sign": {"agree": 4, "disagree": 0}, "on_each_pair's_order": {"agree": 0, "disagree": 0, "too_close_to_tell": 6}, "mean_difference": -1.0, "mean_absolute_difference_as_percent_of_the_mean_size": 1.6, "mean_absolute_difference_in_changes_between_members_as_percent_of_their_mean_size": null}, "PBEsol against r²SCAN+rVV10": {"on_each_member's_sign": {"agree": 4, "disagree": 0}, "on_each_pair's_order": {"agree": 0, "disagree": 0, "too_close_to_tell": 6}, "mean_difference": -3.05, "mean_absolute_difference_as_percent_of_the_mean_size": 4.9, "mean_absolute_difference_in_changes_between_members_as_percent_of_their_mean_size": null}, "LDA against r²SCAN+rVV10": {"on_each_member's_sign": {"agree": 4, "disagree": 0}, "on_each_pair's_order": {"agree": 0, "disagree": 0, "too_close_to_tell": 6}, "mean_difference": -5.65, "mean_absolute_difference_as_percent_of_the_mean_size": 9.1, "mean_absolute_difference_in_changes_between_members_as_percent_of_their_mean_size": null}, "HSE06 against r²SCAN+rVV10": {"on_each_member's_sign": {"agree": 4, "disagree": 0}, "on_each_pair's_order": {"agree": 0, "disagree": 0, "too_close_to_tell": 6}, "mean_difference": -2.68, "mean_absolute_difference_as_percent_of_the_mean_size": 4.3, "mean_absolute_difference_in_changes_between_members_as_percent_of_their_mean_size": null}}}, {"quantity": "the barrier to uniform reversal across the cation planes, in meV per formula unit", "methods_and_checks": ["DFT, from structures that the learned potential PET-MAD proposed. Each semilocal functional has its own relaxations, and any other method is a single point on those of r²SCAN+rVV10. A barrier is its top over the starting state, so it leaves out the larger climb from any lower structure on the way. Barriers have no measured values. The nearest checks against measurements follow, for r²SCAN+rVV10. The steepest slope of a uniform reversal's energy against its polarisation, on the route where it's least, against the coercive fields along c of (111) HfO2 films with Ce, Y or Zr: 7.7 times as large on 5 values (mark 50%). This missed our marks. Films switch by nuclei and moving walls."], "members": [{"member": "in quasi-random arrangement 1", "r²SCAN+rVV10": 147.9, "r²SCAN": 161.5, "PBEsol": 152.3, "LDA": 148.1, "HSE06": 181.5}, {"member": "filling adjacent cation planes in turn, normal to the polar phase's a axis", "r²SCAN+rVV10": 148.1, "r²SCAN": 161.7, "PBEsol": 152.4, "LDA": 148.2, "HSE06": 181.8}, {"member": "filling adjacent cation planes in turn, normal to the polar phase's b axis", "r²SCAN+rVV10": 149.3, "r²SCAN": 163.1, "PBEsol": 153.4, "LDA": 149.3, "HSE06": 182.5}, {"member": "filling adjacent cation planes in turn, normal to the polar phase's c axis", "r²SCAN+rVV10": 148.4, "r²SCAN": 162.2, "PBEsol": 152.6, "LDA": 148.4, "HSE06": 181.9}], "agreement": {"margin": 2.0, "all methods": {"on_each_member's_sign": {"agree": 4, "disagree": 0}, "on_each_pair's_order": {"agree": 0, "disagree": 0, "too_close_to_tell": 6}}, "r²SCAN against r²SCAN+rVV10": {"on_each_member's_sign": {"agree": 4, "disagree": 0}, "on_each_pair's_order": {"agree": 0, "disagree": 0, "too_close_to_tell": 6}, "mean_difference": 13.7, "mean_absolute_difference_as_percent_of_the_mean_size": 9.2, "mean_absolute_difference_in_changes_between_members_as_percent_of_their_mean_size": null}, "PBEsol against r²SCAN+rVV10": {"on_each_member's_sign": {"agree": 4, "disagree": 0}, "on_each_pair's_order": {"agree": 0, "disagree": 0, "too_close_to_tell": 6}, "mean_difference": 4.25, "mean_absolute_difference_as_percent_of_the_mean_size": 2.9, "mean_absolute_difference_in_changes_between_members_as_percent_of_their_mean_size": null}, "LDA against r²SCAN+rVV10": {"on_each_member's_sign": {"agree": 4, "disagree": 0}, "on_each_pair's_order": {"agree": 0, "disagree": 0, "too_close_to_tell": 6}, "mean_difference": 0.075, "mean_absolute_difference_as_percent_of_the_mean_size": 0.1, "mean_absolute_difference_in_changes_between_members_as_percent_of_their_mean_size": null}, "HSE06 against r²SCAN+rVV10": {"on_each_member's_sign": {"agree": 4, "disagree": 0}, "on_each_pair's_order": {"agree": 0, "disagree": 0, "too_close_to_tell": 6}, "mean_difference": 33.5, "mean_absolute_difference_as_percent_of_the_mean_size": 22.6, "mean_absolute_difference_in_changes_between_members_as_percent_of_their_mean_size": null}}}, {"quantity": "the barrier on the lowest free path found, in meV per formula unit", "methods_and_checks": ["DFT, from structures that the learned potential PET-MAD proposed. Each semilocal functional has its own relaxations, and any other method is a single point on those of r²SCAN+rVV10. A barrier is its top over the starting state, so it leaves out the larger climb from any lower structure on the way. On a free path the rows of atoms needn't reverse in step, so its barrier depends on the cell's size. The main method is r²SCAN+rVV10. The other methods have only the saddle that is highest in the main one. Barriers have no measured values. The nearest checks against measurements follow, for r²SCAN+rVV10. The steepest slope of a uniform reversal's energy against its polarisation, on the route where it's least, against the coercive fields along c of (111) HfO2 films with Ce, Y or Zr: 7.7 times as large on 5 values (mark 50%). This missed our marks. Films switch by nuclei and moving walls."], "members": [{"member": "in quasi-random arrangement 1", "r²SCAN+rVV10": 56.8, "r²SCAN": 61.4, "PBEsol": 56.3, "LDA": 55.8}, {"member": "filling adjacent cation planes in turn, normal to the polar phase's a axis", "r²SCAN+rVV10": 55.2, "r²SCAN": 60.4, "PBEsol": 55.2, "LDA": 53.9}, {"member": "filling adjacent cation planes in turn, normal to the polar phase's b axis", "r²SCAN+rVV10": 58.7, "r²SCAN": 63.5, "PBEsol": 58.1, "LDA": 58.0}, {"member": "filling adjacent cation planes in turn, normal to the polar phase's c axis", "r²SCAN+rVV10": 56.7, "r²SCAN": 61.4, "PBEsol": 56.4, "LDA": 56.0}]}, {"quantity": "the polarisation that reverses by the tetragonal structure, in μC/cm²", "methods_and_checks": ["DFT, from structures that the learned potential PET-MAD proposed. Each semilocal functional has its own relaxations, and any other method is a single point on those of r²SCAN+rVV10. The nearest checks against measurements follow, for r²SCAN+rVV10. The polarisation by the tetragonal route, against spontaneous ones inferred from Y-doped HfO2 films: 12% off on 3 values (mark 20%). This met our marks. That polarisation, against √3 times the remanent one of (111) HfO2 films with Ce, Y or Zr: 2.1 times as large on 5 values (mark 20%); the changes are 46% off; 2 of 2 go the right way. This missed our marks. A remanent value counts only the part of a film that is polar and switches."], "members": [{"member": "in quasi-random arrangement 1", "r²SCAN+rVV10": 53.8, "r²SCAN": 52.0, "PBEsol": 54.5, "LDA": 56.7}, {"member": "filling adjacent cation planes in turn, normal to the polar phase's a axis", "r²SCAN+rVV10": 53.9, "r²SCAN": 52.1, "PBEsol": 54.6, "LDA": 56.8}, {"member": "filling adjacent cation planes in turn, normal to the polar phase's b axis", "r²SCAN+rVV10": 53.6, "r²SCAN": 51.8, "PBEsol": 54.3, "LDA": 56.5}, {"member": "filling adjacent cation planes in turn, normal to the polar phase's c axis", "r²SCAN+rVV10": 53.7, "r²SCAN": 51.9, "PBEsol": 54.4, "LDA": 56.6}], "agreement": {"margin": 0.3, "all methods": {"on_each_member's_sign": {"agree": 4, "disagree": 0}, "on_each_pair's_order": {"agree": 0, "disagree": 0, "too_close_to_tell": 6}}, "r²SCAN against r²SCAN+rVV10": {"on_each_member's_sign": {"agree": 4, "disagree": 0}, "on_each_pair's_order": {"agree": 0, "disagree": 0, "too_close_to_tell": 6}, "mean_difference": -1.8, "mean_absolute_difference_as_percent_of_the_mean_size": 3.3, "mean_absolute_difference_in_changes_between_members_as_percent_of_their_mean_size": null}, "PBEsol against r²SCAN+rVV10": {"on_each_member's_sign": {"agree": 4, "disagree": 0}, "on_each_pair's_order": {"agree": 0, "disagree": 0, "too_close_to_tell": 6}, "mean_difference": 0.7, "mean_absolute_difference_as_percent_of_the_mean_size": 1.3, "mean_absolute_difference_in_changes_between_members_as_percent_of_their_mean_size": null}, "LDA against r²SCAN+rVV10": {"on_each_member's_sign": {"agree": 4, "disagree": 0}, "on_each_pair's_order": {"agree": 0, "disagree": 0, "too_close_to_tell": 6}, "mean_difference": 2.9, "mean_absolute_difference_as_percent_of_the_mean_size": 5.4, "mean_absolute_difference_in_changes_between_members_as_percent_of_their_mean_size": null}}}, {"quantity": "the polarisation that reverses across the cation planes, in μC/cm²", "methods_and_checks": ["DFT, from structures that the learned potential PET-MAD proposed. Each semilocal functional has its own relaxations, and any other method is a single point on those of r²SCAN+rVV10. The nearest checks against measurements follow, for r²SCAN+rVV10. The polarisation by the tetragonal route, against spontaneous ones inferred from Y-doped HfO2 films: 12% off on 3 values (mark 20%). This met our marks. That polarisation, against √3 times the remanent one of (111) HfO2 films with Ce, Y or Zr: 2.1 times as large on 5 values (mark 20%); the changes are 46% off; 2 of 2 go the right way. This missed our marks. A remanent value counts only the part of a film that is polar and switches."], "members": [{"member": "in quasi-random arrangement 1", "r²SCAN": 68.5, "PBEsol": 66.9, "LDA": 66.7}, {"member": "filling adjacent cation planes in turn, normal to the polar phase's a axis", "r²SCAN+rVV10": 67.2, "r²SCAN": 68.3, "PBEsol": 66.8, "LDA": 66.6}, {"member": "filling adjacent cation planes in turn, normal to the polar phase's b axis", "r²SCAN+rVV10": 67.5, "r²SCAN": 68.6, "PBEsol": 67.1, "LDA": 66.9}, {"member": "filling adjacent cation planes in turn, normal to the polar phase's c axis", "r²SCAN+rVV10": 67.4, "r²SCAN": 68.5, "PBEsol": 67.0, "LDA": 66.8}]}]}